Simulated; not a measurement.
{"formula": "SnS2", "space_group": "P-3m1", "property": "the phonon spectrum, its stability, and the vibrational entropy and zero-point energy", "method": {"name": "harmonic phonons, starting from the crystal as relaxed in r²SCAN+rVV10", "program": "dft", "settings": {"functional": "r2SCAN"}, "run_in": "r²SCAN+rVV10", "as_run": ["Harmonic phonons with r²SCAN+rVV10, by frozen waves at 14 distinct wavevectors, interpolated by phonopy from a superlattice that is at least 17 Å across. The LO–TO splitting is from Born charges and ε∞ found by perturbation theory with r²SCAN."], "by_quantity": ["standard entropy: r²SCAN+rVV10, harmonic, at 298 K", "heat capacity: r²SCAN+rVV10, harmonic, at constant volume, at 298 K", "highest phonon at Γ without LO–TO splitting: r²SCAN+rVV10, harmonic"], "in_general": "Force constants come from frozen waves, after relaxing the crystal again if the functional is another, and the LO–TO splitting from Born charges. Anharmonicity is left out, so a structure that heat keeps stable can have imaginary modes. Soft modes depend strongly on the cell, and therefore on the functional. Nine in ten simple crystals' entropies lie within 6% of measured ones (76 tests; CRC Handbook; Robie and Hemingway, 1995). The DFT code gives the forces and Born charges. Our own scripts find the force constants and frequencies at the calculated wavevectors. phonopy interpolates between them, and the scripts sum over its modes."}, "notes": ["Harmonic phonons with r²SCAN+rVV10, by frozen waves at 14 distinct wavevectors, interpolated by phonopy from a superlattice that is at least 17 Å across. The LO–TO splitting is from Born charges and ε∞ found by perturbation theory with r²SCAN.", "Dispersion: every mode's frequency in cm⁻¹ along three lines from Γ, in the reciprocal axes of the conventional cell, up to the wave that doubles the primitive cell. A point with * is interpolated. At ζ = 0 the modes have the field of a long wave along that line."], "values": {"has_no_imaginary_phonon_by_r²SCAN+rVV10": true, "lowest_optical_phonon_at_Γ_(negative_if_imaginary)_by_r²SCAN+rVV10_in_cm⁻¹": 208, "highest_phonon_at_Γ_without_the_LO_shift_by_r²SCAN+rVV10_in_cm⁻¹": 344, "lowest_phonon_among_the_waves_that_double_the_cell_(negative_if_imaginary)_by_r²SCAN+rVV10_in_cm⁻¹": 27, "most_imaginary_phonon_(negative_or_0_if_there_is_none)_by_r²SCAN+rVV10_in_cm⁻¹": 0, "top_of_the_phonon_spectrum_by_r²SCAN+rVV10_in_cm⁻¹": 362, "mean_phonon_frequency_by_r²SCAN+rVV10_in_cm⁻¹": 213, "ratio_of_the_lowest_phonon_gap's_upper_edge_to_its_lower_(1_if_there_is_no_gap)_by_r²SCAN+rVV10": 1.07, "zero-point_energy_by_r²SCAN+rVV10_in_meV_per_atom": 39.6, "vibrational_entropy_at_298_K_by_r²SCAN+rVV10_in_J/(K·mol_of_atoms)": 29.0, "harmonic_heat_capacity_at_298_K_by_r²SCAN+rVV10_in_J/(K·mol_of_atoms)": 22.6}, "structure": {"cell": {"a": 3.661, "c": 5.965}, "sites": [["Sn", "1a", 0, 0, 0], ["S", "2d", "1/3", "2/3", 0.2455]], "relaxed_in": "r²SCAN+rVV10", "starting_structure": "a measured one from the Crystallography Open Database"}, "notes_on_the_results": {"notes": ["Stability: no mode is imaginary at the wavevectors that were calculated, and the interpolation finds none between them, though it can miss a weak instability to a uniform strain.", "At Γ the optical modes are at 208 (×2), 210 (×2), 318 and 344 cm⁻¹. That is without the field of a longitudinal wave, with which the highest is 359 cm⁻¹. The whole spectrum's top is 362 cm⁻¹.", "On the zone's boundary, where a wave doubles the cell, the lowest mode at each point is 27 cm⁻¹ at A, 75 cm⁻¹ at L and 76 cm⁻¹ at M. The softest has 68% of its kinetic energy on Sn and 32% on S, and moves the atoms mostly perpendicular to c.", "Branches, with each element's share of their kinetic energy: 3 from 0 to 174 cm⁻¹ (79% Sn, 21% S); 6 from 186 to 362 cm⁻¹ (89% S, 11% Sn). The gap between them is 12 cm⁻¹ wide, and the frequency of its upper edge is 1.07 times that of its lower edge.", "The mean frequency is 213 cm⁻¹. By element it is 138 for Sn and 250 for S. At 298 K the root-mean-square displacement along one axis, averaged over all directions, is 0.100 Å for Sn and 0.101 Å for S.", "The zero-point energy is 39.6 meV per atom, and the vibrational free energy, with it, is −5 meV per atom at 298 K, −124 at 600 K and −341 at 1000 K. At 298 K the entropy is 29.0 and the heat capacity at constant volume 22.6 J/(K·mol of atoms), which is 90% of 3R. These leave out anharmonicity and thermal expansion.", "Along (ζ, 0, 0), ζ = 0: 0 (×3), 208, 210 (×2), 313, 318, 344; ζ = 1/8*: 23, 38, 71, 200, 224, 229, 305, 322, 331; ζ = 1/4*: 48, 70, 129, 194, 239, 259, 292, 306, 324; ζ = 3/8*: 68, 91, 165, 189, 249, 267, 284, 304, 320; ζ = 1/2: 76, 99, 174, 186, 252, 262, 290, 307, 316.", "Along (ζ, ζ, 0), ζ = 0: as above; ζ = 1/6: 54, 94, 134, 210, 236, 261, 298, 304, 315; ζ = 1/4*: 71, 125, 156, 226, 255, 258, 293, 305, 307; ζ = 1/3: 72, 147 (×2), 243, 259 (×2), 286, 305 (×2); ζ = 1/2: 76, 99, 174, 186, 252, 262, 290, 307, 316.", "Along (0, 0, ζ), ζ = 0: 0 (×3), 208 (×2), 210 (×2), 318, 359; ζ = 1/8*: 9 (×2), 18, 205 (×2), 213 (×2), 317, 359; ζ = 1/4*: 18 (×2), 32, 202 (×2), 216 (×2), 316, 360; ζ = 3/8*: 24 (×2), 42, 200 (×2), 217 (×2), 313, 362; ζ = 1/2: 27 (×2), 45, 200 (×2), 217 (×2), 312, 362."]}, "run_times": {"this_calculation": ["r²SCAN+rVV10 single point, 5 runs (3 atoms, 576 k-points): 6 to 31 s each on 4 vCPUs (Intel Xeon), summing to 2.0 min.", "r²SCAN+rVV10 single point, 44 runs: from 19 s (6 atoms, 288 k-points) to 3.2 min (18 atoms, 96 k-points) on 16 vCPUs (Intel Xeon), summing to 50 min.", "r²SCAN DFPT permittivity and Born charges with their ground state (3 atoms, 243 k-points, 400-point k-mesh for the field's response in a reduced basis): 28 s on 4 vCPUs (AMD EPYC 9R45).", "phonopy, phonon spectrum and thermal properties from given force constants (3 atoms): 4 s on 4 vCPUs (AMD EPYC).", "phonopy, phonon dispersion from given force constants (3 atoms): 2 s on 4 vCPUs (AMD EPYC).", "Together these used 14 vCPU-hours."]}}